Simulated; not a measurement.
{"formula": "SrSn3Se4", "space_group": "Pm", "property": "orbital make-up of the electronic states", "method": {"name": "r²SCAN+rVV10, with Löwdin's projections of the states", "program": "our DFT code", "known_error": "In our tests on 61 crystals, our DFT code and VASP agreed within 0.05 eV on a centre and 1 point on a share nine times in ten, but another choice of orbitals often changes a share by 10 to 60% of itself, and typically moves a centre by 0.1 eV, or by 0.3 for an early metal's d and 0.7 for a metal's p."}, "notes": ["Our DFT code projects the states on free atoms' orbitals, made orthogonal by Löwdin's method, and our own script averages over energy, so counts and shares are approximate.", "A shell's centre is the mean energy of the middle 80% of its filled states, over all its element's atoms, and its marks are the means around their 10% and 90% points. Its count includes its share of the bonds, so a formally empty shell has one too.", "Energies are from the valence-band top, and states are counted down to −17 eV. A shell may have gaps between its marks, so its centre is a mean and needn't be a level. Weight in a distant band can pull a mark far out, and the centre too.", "The shares of the highest filled and the lowest empty state are means over any states that are degenerate with them. Those within 0.3 eV can differ, since a flatter band nearby can outweigh that state.", "The rest of the states lies in shells that aren't named, such as most elements' outer s, or in no orbital, as between the atoms. Most metals' empty p shells aren't projected on, so their neighbours' counts and shares take in part of that weight.", "The empty d shell of Sr is projected on for the shares, and not for the counts.", "The d shell of Sr is wide enough to take in part of the neighbours' states, so its weight in the filled states can be too high.", "These states are calculated without spin–orbit coupling, which would split Se 4p and Sn 5p."], "caution": "The crystal's structure or ground state is in some doubt; see the notes after the results.", "structure": {"cell": {"a": 4.446, "b": 4.222, "c": 11.818, "beta": 91.96}, "sites": [["Sr", "1a", 0, 0, 0], ["Sn", "1a", 0.2247, 0, 0.5064], ["Sn", "1b", 0.5238, 0.5, 0.7308], ["Sn", "1b", 0.7349, 0.5, 0.2398], ["Se", "1a", 0.3324, 0, 0.2499], ["Se", "1a", 0.9318, 0, 0.7358], ["Se", "1b", 0.4928, 0.5, 0.9598], ["Se", "1b", 0.8277, 0.5, 0.4642]], "relaxed_in": "r²SCAN+rVV10", "starting_structure": "a calculated one from the Open Quantum Materials Database"}, "values": {"filled_shells": {"Sn 5s": {"electrons_per_atom": 1.8, "centre_eV": -6.15, "lower_mark_eV": -9.4, "upper_mark_eV": -1.1}, "Sn 5p": {"electrons_per_atom": 1.9, "centre_eV": null, "lower_mark_eV": null, "upper_mark_eV": -1.3}, "Se 4p": {"electrons_per_atom": 4.7, "centre_eV": -2.89, "lower_mark_eV": -5.8, "upper_mark_eV": -1.2}}, "shares_within_0.3_eV_of_the_valence_band_top_percent": {"Se 4p": 53, "Sn 5s": 25, "Sn 5p": 16, "Sr 4d": 2, "the rest": 4}, "shares_within_0.3_eV_of_the_conduction_band_bottom_percent": {"Sn 5p": 61, "Se 4p": 14, "Sn 5s": 6, "Sr 4d": 4, "the rest": 15}, "shares_of_the_highest_filled_state_percent": {"Se 4p": 55, "Sn 5s": 28, "Sn 5p": 11, "Sr 4d": 2, "the rest": 3}, "shares_of_the_lowest_empty_state_percent": {"Sn 5p": 62, "Se 4p": 11, "Sn 5s": 5, "Sr 4d": 4, "the rest": 17}}, "ground_state": {"method": "r²SCAN+rVV10", "program": "our DFT code", "energy_above_hull_meV_per_atom": 31, "magnetic_order": "none"}, "notes_on_the_results": {"notes": ["Part of Sn 5p lies far down, among the s bands, which pull its lower mark down to −12.1 eV, and can pull its centre too, which comes out at −4.06 eV, so neither is given as a value.", "The remaining notes are on the crystal's structure and ground state.", "At its size, the gap in r²SCAN+rVV10 is typically 20 to 40% too narrow, by our tests, and can be under half the real one."]}, "run_times": {"this_property": ["Our DFT code, r²SCAN+rVV10 single point with density of states, 2 runs (8 atoms, 147 k-points, 845-point k-mesh for the density of states): 39 to 46 s each on 16 vCPUs (AMD EPYC).", "Of these, the runs added for the analysis of the shells (methods run: r²SCAN+rVV10) used 12 vCPU-minutes.", "Of these, the runs added for the analysis of the band edges (methods run: r²SCAN+rVV10) used 10 vCPU-minutes.", "A calculation may also rest on runs that weren't added for it."]}}